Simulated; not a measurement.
{"formula": "Rb5PuO4", "space_group": "P-1", "property": "effective masses", "method": {"name": "r²SCAN+rVV10 without spin–orbit coupling or phonons, as the bare bands' conductivity masses, averaged over each edge's carriers at 300 K", "program": "The DFT code and BoltzTraP2 26.3.1"}, "notes": ["The layers lie in the ab plane.", "A carrier's mass is the harmonic mean over directions.", "The distance to the next band is the least at one k-point, among the states within 0.1 eV of the edge.", "The moments are held in their order, which a real crystal may have lost at 300 K. Another order, even of nearly the same energy, can halve or double a heavy mass.", "In reality an actinide's 5f bands are much changed by spin–orbit coupling and by correlation, which are left out, so the figures for any edge that is made of them are only a rough guide.", "The remaining notes are on the crystal's structure and ground state.", "A partly filled 5f shell has several states in r²SCAN, and a calculation can end in one that is up to 0.1 eV per atom above the lowest, with another gap and another ranking of the magnetic orders. An order of the 5f electrons can distort a crystal far more here than it really does: in our tests it strained a cubic one by 3.5%.", "r²SCAN puts the filled 5f levels of plutonium too high and the empty ones too low, so the real gap may be much wider than r²SCAN's, as it was by 1.5 to 2 eV in our tests of three dioxides.", "The ground state's two gaps alone don't show whether spin–orbit coupling has inverted the bands.", "With spin–orbit coupling a gap in r²SCAN+rVV10 is usually too narrow, unless the bands are inverted, so it needn't be nearer the real one than the gap without.", "r²SCAN+rVV10 can choose the wrong magnetic order, or give one to a crystal that really has none."], "caution": "Some of these results are doubtful; see the notes after them.", "values": {"electron_mass_mₑ": 0.45, "electron_masses_by_direction_mₑ": {"normal to the ab plane": 0.24, "along a": 0.75, "along b": 0.87}, "electron_mass_within_layers_mₑ": 0.81, "electron_density_of_states_mass_mₑ": 0.55, "effective_density_of_conduction_states_at_300_K_per_cm3": 1e+19, "distance_to_the_next_conduction_band_of_its_spin_eV": 0.66, "hole_mass_mₑ": 9.9, "hole_masses_by_direction_mₑ": {"at 13° from the normal to the ab plane": 6.6, "at 13° from a": 12, "along b": 14}, "hole_mass_within_layers_mₑ": 13, "hole_density_of_states_mass_mₑ": 9.8, "effective_density_of_valence_states_at_300_K_per_cm3": 7.7e+20, "distance_to_the_next_valence_band_of_its_spin_eV": 0.0}, "structure": {"cell": {"a": 3.691, "b": 7.633, "c": 10.235, "alpha": 90.14, "beta": 96.28, "gamma": 90}, "sites": [["Rb", "1a", 0, 0, 0], ["Rb", "2i", 0.416, 0.2686, 0.7231], ["Rb", "2i", 0.416, 0.7293, 0.723], ["Pu", "1c", 0, 0.5, 0], ["O", "2i", 0.063, 0.5008, 0.2085], ["O", "2i", 0.5, 0.3003, 0.0001]], "relaxed_in": "r²SCAN+rVV10", "starting_structure": "a calculated one from the Alexandria database"}, "ground_state": {"method": "r²SCAN+rVV10", "program": "dft", "energy_above_hull_meV_per_atom": 40, "magnetic_order": "antiferromagnetic"}, "notes_on_the_results": {"notes": ["Spin–orbit coupling, which is left out, takes much of r²SCAN+rVV10's gap, so the real masses may be far from these, and even several times lighter.", "HSE06 puts a band edge in another valley, so the masses may differ from these.", "The magnetic cell is twice as large as the crystal's primitive cell. That folds the bands, so the next band can be the same one, brought from another wavevector.", "The remaining notes are on the crystal's structure and ground state.", "The crystal's structure is within 0.1 Å of space group P2/m.", "The crystal's relaxation began in space group C2/m with 10 atoms in the primitive cell, and didn't keep that symmetry.", "The ground state's moments on plutonium are the spins alone, without the orbital moments that spin–orbit coupling brings. The real moments on plutonium, and their order, may be quite different, or they may vanish."], "on_the_method": {"known_error": "We have no test on magnets or on bands as narrow as its holes', whose masses depend strongly on the functional, and whose real carriers often hop as small polarons."}}, "run_times": {"this_property": ["r²SCAN+rVV10 single point with band energies, 7 runs (20 atoms, 72 k-points, spin-polarised): from 39 s (bands at 1 k-point) to 6.5 min (bands at 320 k-points) on 16 vCPUs, summing to 20 min.", "BoltzTraP2, band interpolation and Boltzmann transport (20 atoms, 14 bands, 725 irreducible k-points): 38 s on 4 vCPUs (AMD EPYC).", "Together these used 5.3 vCPU-hours."]}}